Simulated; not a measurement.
{"formula": "Sr3Ag2In9", "space_group": "Immm", "property": "orbital make-up of the electronic states", "method": {"name": "r²SCAN, with Löwdin's projections of the states", "program": "our DFT code", "known_error": "In our tests on 61 crystals, our DFT code and VASP agreed within 0.05 eV on a centre and 1 point on a share nine times in ten, but another choice of orbitals often changes a share by 10 to 60% of itself, and typically moves a centre by 0.1 eV, or by 0.3 for an early metal's d and 0.7 for a metal's p."}, "notes": ["Our DFT code projects the states on free atoms' orbitals, made orthogonal by Löwdin's method, and our own script averages over energy, so counts and shares are approximate.", "A shell's centre is the mean energy of the middle 80% of its filled states, over all its element's atoms, and its marks are the means around their 10% and 90% points. Its count includes its share of the bonds, so a formally empty shell has one too.", "Energies are from the Fermi level, and states are counted down to −12 eV, or −17 for In 5s and In 5p. A shell may have gaps between its marks, so its centre is a mean and needn't be a level. Weight in a distant band can pull a mark far out, and the centre too.", "Densities of states are of both spins, and are converged to about 5%, except beside narrow peaks and in dips. Those at the Fermi level are averaged over about 0.1 eV, so beside a steep edge they take in its tail.", "The rest of the states lies in shells that aren't named, such as most elements' outer s, or in no orbital, as between the atoms. Most metals' empty p shells aren't projected on, so their neighbours' counts and shares take in part of that weight.", "The empty d shell of Sr is projected on for the shares, and not for the counts.", "The d shell of Sr is wide enough to take in part of the neighbours' states, so its weight at the Fermi level can be too high.", "These states are calculated without spin–orbit coupling, which would split In 5p."], "values": {"filled_shells": {"Ag 4d": {"electrons_per_atom": 9.8, "centre_eV": -5.15, "lower_mark_eV": -5.7, "upper_mark_eV": -4.4}, "In 5s": {"electrons_per_atom": 1.2, "centre_eV": -5.86, "lower_mark_eV": -8.4, "upper_mark_eV": -2.1}, "In 5p": {"electrons_per_atom": 2.4, "centre_eV": -2.77, "lower_mark_eV": -6.7, "upper_mark_eV": -0.7}}, "states_at_the_fermi_level_per_eV_per_atom": 0.24, "mean_states_per_eV_per_atom_in_ranges_from_the_fermi_level": {"−1.5 to 0 eV": 0.41, "−0.3 to 0 eV": 0.24, "0 to 0.3 eV": 0.3, "0 to 1.5 eV": 0.37}, "shares_at_the_fermi_level_percent": {"In 5p": 54, "Sr 4d": 23, "In 5s": 13, "Ag 4d": 2, "the rest": 8}, "states_at_the_fermi_level_per_eV_per_atom_of_its_element": {"Sr 4d": 0.26, "Ag 4d": 0.036, "In 5s": 0.048, "In 5p": 0.2}}, "structure": {"cell": {"a": 4.849, "b": 10.798, "c": 14.137}, "sites": [["Sr", "2a", 0, 0, 0], ["Sr", "4i", 0, 0, 0.3038], ["Ag", "4h", 0, 0.1867, 0.5], ["In", "2d", 0.5, 0, 0.5], ["In", "8l", 0, 0.2832, 0.1402], ["In", "8l", 0, 0.3658, 0.346]], "relaxed_in": "r²SCAN", "starting_structure": "a calculated one from the Alexandria database"}, "ground_state": {"method": "r²SCAN", "program": "our DFT code", "energy_above_hull_meV_per_atom": 2, "magnetic_order": "none"}, "notes_on_the_results": {"notes": ["Within 1.5 eV of the Fermi level the density of states, per eV and atom and averaged over about 0.1 eV, is highest (0.59) at −1.15 eV. It stays above half of that from −2.58 to −0.43 eV, which reaches beyond those 1.5 eV. Within 1.5 eV of the Fermi level it is lowest (0.22) at −0.05 eV."]}, "run_times": {"this_property": ["Our DFT code, r²SCAN single point with density of states, 2 runs (14 atoms, 8×8×8 k-mesh, 15×15×15 k-mesh for the density of states): 2.2 min each on 16 vCPUs (AMD EPYC).", "Of these, the runs added for the analysis of the shells (methods run: r²SCAN) used 35 vCPU-minutes.", "Of these, the runs added for the analysis of the Fermi level (methods run: r²SCAN) used 35 vCPU-minutes.", "A calculation may also rest on runs that weren't added for it."]}}